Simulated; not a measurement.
{"formula": "BiRh2Te2", "space_group": "P6_3/mmc", "property": "Bader charges", "method": {"name": "r²SCAN+rVV10, with Bader's analysis of the density", "program": "our DFT code", "known_error": "In our tests on over 100 crystals, our DFT code's and VASP's mean charges of an element differed by 0.01 e in the median, and by about 0.3 e at most, in perchlorates, where our DFT code's match a calculation with all the electrons."}, "notes": ["A Bader charge is not an oxidation state: in a salt it's usually smaller, and in an alloy it also counts how the atoms share the space.", "Our own script averages the atoms' charges, and gives any maximum of the density on a bond between two like atoms of a non-metal or metalloid to those atoms.", "Electrons between the atoms, as in an electride, count as an atom's unless the density has a maximum there.", "The values leave out spin–orbit coupling."], "structure": {"cell": {"a": 3.995, "c": 16.588}, "sites": [["Bi", "2c", "1/3", "2/3", 0.25], ["Rh", "4e", 0, 0, 0.1607], ["Te", "4f", "1/3", "2/3", 0.5818]], "relaxed_in": "r²SCAN+rVV10", "starting_structure": "a calculated one from the Alexandria database"}, "values": {"mean_charges_e": {"Bi": 0.48, "Rh": -0.35, "Te": 0.11}, "mean_basin_volumes_Å3": {"Bi": 21.8, "Rh": 18.3, "Te": 28.1}}, "ground_state": {"method": "r²SCAN+rVV10", "program": "our DFT code", "energy_above_hull_meV_per_atom": 96, "magnetic_order": "none"}, "run_times": {"this_property": ["Our DFT code, r²SCAN+rVV10 single point with Bader charges (10 atoms, 441 k-points): 60 s on 4 vCPUs (Intel Xeon)."]}}